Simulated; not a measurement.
{"property": "migration barrier of a dopant or an impurity", "host": "ZnTe", "host_structure": "zinc-blende", "guest": "He", "defect": "interstitial He", "charge": 0, "unpaired_electrons": 0, "choice_of_charge": "Only this charge was tried. It needn't be the stable one at a given Fermi level.", "definition": "The highest point of the lowest path that was found on which the guest can travel without end in at least one direction, counted from the defect's lowest form (a form is a relaxed local minimum), at a fixed charge and spin. As for diffusion in equilibrium, the path needn't pass through that form, though a guest that starts there has to get out of it first. The guest may take a host atom's site while that atom stays beside it (within 3.3 Å for the lowest form, unless the path has a lower one, and about 4.7 Å on the way, or 0.3 Å more in the larger cell). It leaves out the energy to form the defect, and any trapping at others.", "method": "Plane-wave PAW DFT in our DFT code, on the host's r²SCAN lattice, with the supercell fixed and all atoms free. Forms were relaxed from many starts and joined by climbing-image elastic bands, in r²SCAN at 420 eV, in 64 sites with 2×2×2 k-points. The search then went on from its low forms and hops in 128 sites with one mean-value k-point. In all it took 42 relaxations and 10 bands in r²SCAN. r²SCAN's barrier is from single points on the deciding structures, at 520 eV with 2×2×2 k-points. HSE06's adds to each of those the change from r²SCAN to HSE06 in the 64-site cell, where both relaxed the forms and the bands. HSE06 had no search of its own. The barrier has no spin polarisation. Single points at 420 eV, with the searches' k-points, then tested the lowest form and the highest saddle against r²SCAN's triplet and, if that lay under 2.5 eV above, against a start with opposite spins. Warnings about magnetism can come from those. There is no zero-point, thermal, spin–orbit or added dispersion term.", "known_errors": "Against measured barriers of interstitials, r²SCAN missed 13 in covalent semiconductors, mostly silicon, by 0.11 eV on average (at worst 0.75 too low); 5 of H, Li and He in TiO₂, SnO₂ and In₂O₃ by 0.42 eV on average (at worst 1.15 too low); and 10 loosely measured ones, most in nitrides, by 0.43 eV on average (at worst 1.15 too low). HSE06 did about as well. None was of a halogen or in HfO₂, ZrO₂ or Al₂O₃, and a measured barrier can include trapping or be along a harder direction. The search can miss a lower form or path. A second one, with other random starts and twice the effort, moved 3 of 97 barriers by over 0.1 eV. VASP, on the same structures, came within 0.02 eV of 18 r²SCAN barriers of closed-shell defects in hosts with a gap, on average, and 0.11 at worst.", "migration_barrier_eV": {"r2SCAN": 0.59, "HSE06": 0.56}, "r2SCAN_barrier_is_for_travel": "in all three dimensions", "directions": {"about": "These are r²SCAN's as relaxed, and those by extent count from form A. Directions and planes are in the conventional cell, and stand for their equivalents, which together may span more dimensions than one path does. All but the lowest had a lighter search, and so are upper bounds.", "r2SCAN_barriers_by_extent_of_travel_eV": {"in all three dimensions": 0.58}}, "path": {"about": "Structures and energies here are r²SCAN's as relaxed, before the final single points, and energies count from form A. A letter stands for all of a form's copies by symmetry, and a hop may be taken either way. Up to five of the lowest forms are listed, with those on the path. Other atoms than those named may lie well off their sites.", "forms": {"A": {"r2SCAN_energy_eV": 0.0, "is": "He between the sites. Nearest to the guest are 4 Zn at 2.69 Å and 6 Te at 3.07 Å."}, "B": {"r2SCAN_energy_eV": 0.25, "is": "He between the sites. Nearest to the guest are 4 Te at 2.71 to 2.72 Å and 6 Zn at 3.04 to 3.06 Å."}}, "hops": [{"hop": 1, "between": ["A", "B"], "largest_moves": "He by 2.7 Å", "r2SCAN_energies_along_it_eV": [0.0, 0.17, 0.44, 0.58, 0.4, 0.26], "is_the_highest": true}], "a_sequence_of_hops_that_repeats": [1, 1], "at_the_highest_saddle": "Nearest to the guest are 3 Zn at 2.61 Å and 3 Te at 2.62 to 2.63 Å."}, "r2SCAN_as_relaxed_by_sites_in_the_supercell_eV": {"64": 0.59, "128": 0.58, "64, for the larger cell's form and saddle": 0.59}, "structures": {"about": "The cells are the host's r²SCAN ones. The atoms are those within 4.5 Å of the guest, in Å from it, as r²SCAN relaxed them. The saddle needn't lie beside the lowest form.", "space_group": "F-43m (216)", "conventional_cell_ang": [[6.114, 0.0, 0.0], [0.0, 6.114, 0.0], [0.0, 0.0, 6.114]], "supercell_ang": [[0.0, 12.227, 12.227], [12.227, 0.0, 12.227], [12.227, 12.227, 0.0]], "lowest_form": ["He 0.00 0.00 0.00", "Zn -1.55 -1.55 -1.55", "Zn 1.56 -1.55 1.55", "Zn -1.55 1.56 1.55", "Zn 1.56 1.56 -1.55", "Te 0.00 -3.07 0.00", "Te -3.07 0.00 0.00", "Te 0.00 0.00 -3.07", "Te 0.00 0.00 3.07", "Te 3.07 0.00 0.00", "Te 0.00 3.07 0.00"], "highest_saddle": ["He 0.00 0.00 0.00", "Zn 2.41 0.71 -0.71", "Zn -0.71 -2.41 -0.71", "Zn -0.71 0.71 2.41", "Te 0.91 2.28 0.92", "Te 0.91 -0.92 -2.28", "Te -2.28 -0.92 0.92", "Te -2.16 2.16 -2.16", "Zn -0.64 0.64 -3.73", "Zn -0.64 3.73 -0.64", "Zn -3.73 0.64 -0.64", "Te 3.90 -0.85 0.84", "Te 0.84 -0.84 3.91", "Te 0.84 -3.91 0.84", "Zn 2.37 -2.37 2.37"]}, "warnings_in_any_run_including_those_set_aside": {"cutoff_below_recommended": "The cutoff of 420 eV is below the recommended 700 eV.", "neb_end_point": "The last end point has a residual force of 0.0632 eV/Å, so the barrier from this end point is underestimated.", "lost_moment": "An atom or the cell lost its initial magnetic moment."}, "run_times": ["a first look at one charge, with several r²SCAN relaxations side by side, in our DFT code (65 atoms): 1,089 s on 16 vCPUs (AMD EPYC).", "a stretch of the search, which is many r²SCAN relaxations and elastic bands, in our DFT code, 2 runs (65 to 129 atoms): 1,260 to 4,547 s each on 16 vCPUs (AMD EPYC).", "r²SCAN single point, in our DFT code, 2 runs (65 atoms): 79 to 82 s each on 16 vCPUs (AMD EPYC).", "r²SCAN single point, at the higher cutoff and on the finer mesh, in our DFT code, 2 runs (129 atoms): 249 to 283 s each on 16 vCPUs (AMD EPYC).", "relaxations in r²SCAN and then in HSE06, in our DFT code (65 atoms): 1,165 s on 16 vCPUs (AMD EPYC).", "elastic bands in r²SCAN and then in HSE06, with their ends' relaxations, in our DFT code (65 atoms): 1,085 s on 32 vCPUs (AMD EPYC).", "HSE06 single point, in our DFT code (65 atoms): 1,128 s on 16 vCPUs (AMD EPYC).", "r²SCAN single points that test a closed shell against spin-polarised states, in our DFT code (129 atoms): 490 s on 16 vCPUs (AMD EPYC).", "r²SCAN and HSE06 single points that test a closed shell against spin-polarised states, in our DFT code, 2 runs (65 atoms): 6,109 to 7,088 s each on 16 vCPUs (AMD EPYC)."]}